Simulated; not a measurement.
{"formula": "AgPO3", "space_group": "P2_1/c", "property": "point defect", "of": {"defect": "interstitial Ag"}, "method": {"name": "HSE06 supercell at one k-point, with the atoms held where r²SCAN left them after a search in PBEsol, and corrected for its size", "program": "VASP 6.6.1, with our DFT code for the band gap and the permittivities, and pydefect 0.10.1 for the correction"}, "notes": ["Charges from +3 to −1 were calculated, in a supercell of 80 atoms whose images lie 10.4 Å apart. There, at one mean-value k-point, away from Γ, VASP relaxed ten defect structures with PBEsol, and then, with r²SCAN, the best at each charge that the defect held. A relaxation stops, often at its first step in the second functional, once it is predicted to gain under 4 meV more in the first or 8 meV in the second, and that gain is counted. One that runs out of steps may have up to 50 meV left. The size correction (after Kumagai and Oba) uses a static permittivity of 7.1 to 10.5 by axis.", "Where Ag has a partly filled d or f shell, its levels are less sure, since its structures and spins come from semilocal functionals, and a hybrid too can misplace such a shell.", "Only its likeliest places were calculated, so a lower one may have been missed. Only the nearest neighbours are listed, so longer bonds may be left out.", "The remaining notes are on the crystal's structure and ground state.", "A crystal with this formula and space group has been made, but this one began from another, predicted structure, and needn't have the same arrangement of atoms.", "r²SCAN puts Cu's and Ag's filled d levels too high, so such a compound's gap is typically 0.8 to 1.5 eV too narrow, and can close."], "caution": "Some of these results are doubtful; see the notes after them.", "values": {"host_band_gap_eV": 3.82, "stable_charges": null, "transition_levels": [{"charges": "+1/-1", "above_valence_band_eV": null, "below_conduction_band_eV": null}]}, "structure": {"cell": {"a": 5.825, "b": 4.278, "c": 11.272, "beta": 109.72}, "sites": [["Ag", "4e", 0.1685, 0.139, 0.4222], ["P", "4e", 0.3563, 0.6277, 0.6709], ["O", "4e", 0.1174, 0.4928, 0.6679], ["O", "4e", 0.4335, 0.6309, 0.2868], ["O", "4e", 0.3842, 0.7256, 0.0565]], "relaxed_in": "r²SCAN", "starting_structure": "a calculated one from the Alexandria database"}, "ground_state": {"method": "r²SCAN", "program": "our DFT code", "energy_above_hull_meV_per_atom": 14, "magnetic_order": "none"}, "notes_on_the_results": {"notes": ["VASP then ran HSE06 on two of the defect's structures and on the perfect cell, with the atoms held. Those are the states that were stable in r²SCAN or might become so, with any other spin that lay lowest in PBEsol but that neither of the two could hold, and the hybrid hasn't tested any other charge. The valence-band top is the perfect cell's highest level, moved by r²SCAN's step from its k-point to the true top, and the gap of 3.8 eV is HSE06's by our DFT code.", "As the Fermi level rises through the gap, the defect's charge seems to go from +1 to −1. (+1/−1) isn't settled: at a charge of 0, the search for a trapped electron found only one that has at most a quarter of its orbital on any one atom, and whose depth this method can't give. Such a carrier can still be a small polaron that one atom shares with its neighbours. By r²SCAN or r²SCAN+rVV10, with the self-interaction taken out, most that we examined had over two thirds of their orbital on seven atoms. Whatever that state's energy, the charges +1 and −1 cross 3.24 eV above the valence-band top and 0.59 eV below the conduction-band bottom, so the donor level is at least that deep. The charge of −1 may not be stable at all, since the state at a charge of 0 may lie lower.", "Counting from the valence-band top, the study from r²SCAN's energies, in the same gap, has (+1/−1) unsettled at 3.11 eV.", "At a charge of +1, it has 3 O at 2.21 to 2.47 Å and 1 Ag at 2.61 Å, and one Ag atom has moved 1.4 Å away from it. At a charge of −1, it has 3 O at 2.22 to 2.69 Å and 2 Ag at 2.56 to 2.67 Å, and 2 Ag atoms have moved 1.0 to 1.2 Å off their sites.", "HSE06 often makes so wide a gap too narrow, by a few tenths of an eV or, in the widest, by over 2 eV, so levels may lie further from one edge or both than is given, and one just inside the true gap may be missed.", "The remaining notes are on the crystal's structure and ground state.", "The crystal's relaxation moved far from the starting structure.", "The crystal lies 14 meV per atom above another structure of this formula, a measured one (COD 2229539) in space group P2_1/c too but with its atoms arranged differently."], "on_the_method": {"known_error": "This sort of defect wasn't checked systematically, but donors' levels deeper than 0.1 eV were 0.3 eV from measured ones on average, and anion vacancies' 0.5 eV."}}, "run_times": {"this_property": ["Our DFT code, r²SCAN single point (20 atoms, 36 k-points): 13 s on 4 vCPUs (Intel Xeon).", "Our DFT code, r²SCAN single point (20 atoms, 150 k-points): 10 s on 16 vCPUs (Intel Xeon).", "Our DFT code, HSE06 single point (20 atoms, 40 k-points): 70 s on 16 vCPUs (Intel Xeon).", "Our DFT code, r²SCAN single point with band energies (20 atoms, 80 k-points, bands at 4 k-points): 25 s on 4 vCPUs (Intel Xeon).", "Our DFT code, r²SCAN DFPT Γ-point phonons, permittivity and Born charges with their ground state (20 atoms, 60 k-points, further k-points of its own for the field's response): 87 s on 16 vCPUs (Intel Xeon).", "pydefect, finite-size charge corrections, 17 runs: 1 to 3 s each on 4 vCPUs, summing to 28 s.", "Its runs, timed or not, include those on the perfect crystal, and the semilocal search for the defect's structures."]}}